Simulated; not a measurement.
{"formula": "K5NaO2Cl2", "space_group": "Amm2", "property": "spin–orbit splittings at the band edges", "method": {"name": "r²SCAN with spin–orbit coupling", "program": "dft", "known_error": "In our tests on 11 semiconductors with no atom heavier than tellurium, r²SCAN's split-off energies were typically 5% under the measured ones (in Carrier and Wei, arXiv:cond-mat/0403409), while its gaps are usually too narrow, and its spin splittings have had only one test against measurement (Sakano et al., arXiv:1205.3005)."}, "notes": ["The bands, and so the gap, were made self-consistent with spin–orbit coupling, with no atom moved.", "The remaining notes are on the crystal's structure and ground state.", "The gap in r²SCAN+rVV10 is typically 20 to 30% too narrow, by our tests."], "values": {"r²SCAN_gap_without_the_coupling_eV": 1.82, "r²SCAN_gap_with_the_coupling_eV": 1.82, "valence_top_at": "Γ", "conduction_bottom_at": "Γ", "valence_spin_splitting_meV": 0, "valence_spin_splitting_coefficient_α_eV_Å": "under 0.05", "conduction_spin_splitting_meV": 0, "conduction_spin_splitting_coefficient_α_eV_Å": "under 0.05"}, "structure": {"cell": {"a": 5.191, "b": 9.342, "c": 10.084}, "sites": [["K", "2a", 0, 0, 0], ["K", "4d", 0, 0.1956, 0.2965], ["K", "4e", 0.5, 0.2325, 0.544], ["Na", "2a", 0, 0, 0.6073], ["O", "4d", 0, 0.2275, 0.5499], ["Cl", "2b", 0.5, 0, 0.2574], ["Cl", "2b", 0.5, 0, 0.801]], "relaxed_in": "r²SCAN+rVV10", "starting_structure": "a calculated one, made by putting other elements into a structure from the Materials Project or the Crystallography Open Database and relaxing it with the learned potential PET-OMat"}, "ground_state": {"method": "r²SCAN+rVV10", "program": "dft", "energy_above_hull_meV_per_atom": 36, "magnetic_order": "none"}, "notes_on_the_results": {"notes": ["Without the coupling, neither edge is a threefold level that lies clear of the other bands, so no split-off energy is given.", "Spins at the valence edge: the band's two branches lie within 1 meV of each other. Near Γ they have no splitting that is linear in k, or one with a coefficient under 0.05 eV Å. The fit gives about 0.024, which is too small to be resolved here.", "Spins at the conduction edge: the band's two branches lie within 1 meV of each other. Near Γ they have no splitting that is linear in k, or one with a coefficient under 0.05 eV Å."]}, "run_times": {"this_property": ["r²SCAN single point, 2 runs (10 atoms): 9 s (48 k-points) and 27 s (160 k-points) on 4 vCPUs (Intel Xeon).", "r²SCAN single point with band energies, 2 runs (10 atoms, 48 k-points): 14 s (bands at 12 k-points) and 28 s (bands at 67 k-points) on 4 vCPUs (Intel Xeon).", "r²SCAN+SOC single point with band energies (10 atoms, 48 k-points, with a search for the band edges over many further k-points): 35 s on 16 vCPUs (Intel Xeon).", "Together these used 15 vCPU-minutes."]}}